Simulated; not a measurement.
{"formula": "Hg2TaV2S6", "space_group": "P-1", "property": "relaxed structure and formation energy", "method": {"name": "r²SCAN+rVV10", "program": "dft"}, "notes": ["A learned potential took the relaxation's first steps, and DFT finished it. No distortion of lower symmetry was looked for, except any that an order of spins or orbitals brings, so the crystal may be unstable against one.", "The values with spin–orbit coupling rest on a further run, with no atom moved and the spins started along c. All the others leave it out.", "The hull is built from a list of measured and predicted phases of these elements, in the same method. Most of those were relaxed by a learned potential and then loosely by DFT, which in a few left the potential's cell as it was.", "In our tests the cohesive energies of 22 transition metals missed by 0.4 eV per atom on average, and a compound carries its elements' errors in proportion.", "The states at the Fermi level are averaged over about 0.1 eV.", "A label such as S1 counts that element's sites, in the structure's order.", "Our list of phases has no other structure of this formula, so none was compared.", "Without a U, r²SCAN+rVV10 can turn an insulating sulfide or selenide with moments into a metal, as r²SCAN did GaV₄S₈ in our tests, though most such metals had no gap in HSE06 either.", "r²SCAN+rVV10 can give a metal moments that are too large, or that the real one lacks, and can choose the wrong order."], "caution": "Some of these results are doubtful; see the notes after them.", "values": {"formation_energy_eV_per_atom": -0.889, "energy_above_hull_meV_per_atom": 74, "cohesive_energy_eV_per_atom": 4.36, "band_gap_eV": 0.0, "states_at_fermi_level_per_eV_per_atom": 0.33, "unenhanced_sommerfeld_coefficient_mJ_per_K2_per_mol_of_atoms": 0.77, "density_g_per_cm3": 5.81, "volume_Å3_per_atom": 22.77, "magnetic_order": "ferromagnetic", "kind_of_order_is_decided_in_this_method": false, "net_moment_μB_per_formula_unit": 3.49, "formation_energy_with_spin_orbit_eV_per_atom": -0.881, "band_gap_with_spin_orbit_eV": 0.0, "states_at_fermi_level_with_spin_orbit_per_eV_per_atom": 0.32, "dimensions_of_bonding": 3, "is_polar": false, "nearest_neighbours_Å": {"V–S": 2.34, "Ta–S": 2.42, "Hg–Hg": 2.87}, "neighbours": {"Hg": "2 Hg at 2.87 and 2.88 Å and 2 S at 3.01 and 3.09 Å [1 more S at 3.53 Å]", "Ta": "6 S (4 at 2.42 and 2 at 2.48 Å) [TaS₆ octahedron]", "V": "6 S at 2.34 to 2.47 Å and 1 V at 3.04 Å [VS₆ octahedron, angles 86 to 99°]", "S1": "2 V at 2.40 and 2.44 Å, 1 Ta at 2.42 Å and 1 Hg at 3.01 Å", "S2": "2 V at 2.38 and 2.47 Å, 1 Ta at 2.42 Å and 1 Hg at 3.09 Å", "S3": "2 V at 2.34 and 2.36 Å and 1 Ta at 2.48 Å"}, "shortest_distances_of_other_pairs_Å": {"Ta–V": 3.26}, "lowest_mixture_of_other_formulas": [{"formula": "V3S4", "space_group": "C2/m", "share_of_atoms": 0.353, "formation_energy_eV_per_atom": -1.323, "structure_is_from": "the Materials Project"}, {"formula": "HgS", "space_group": "P3_221", "share_of_atoms": 0.323, "formation_energy_eV_per_atom": -0.242, "structure_is_from": "the Materials Project"}, {"formula": "Ta3VS6", "space_group": "P6_322", "share_of_atoms": 0.303, "formation_energy_eV_per_atom": -1.376, "structure_is_from": "the Materials Project"}, {"formula": "Hg", "share_of_atoms": 0.02}], "energy_above_that_mixture_meV_per_atom": 74}, "structure": {"cell": {"a": 5.753, "b": 5.816, "c": 8.891, "alpha": 101.33, "beta": 93.23, "gamma": 119.25}, "sites": [["Hg", "2i", 0.2533, 0.0053, 0.5038], ["Ta", "1a", 0, 0, 0], ["V", "2i", 0.3514, 0.6559, 0.0006], ["S", "2i", 0.0511, 0.7311, 0.1606], ["S", "2i", 0.2899, 0.9239, 0.8357], ["S", "2i", 0.3899, 0.4154, 0.176]], "relaxed_in": "r²SCAN+rVV10", "before_relaxation": {"source": "a calculated one from the Alexandria database", "space_group": "C2/m", "cell": {"a": 5.662, "b": 9.942, "c": 9.455, "beta": 102.62}, "sites": [["Hg", "4g", 0, 0.1635, 0], ["Ta", "2c", 0, 0, 0.5], ["V", "4h", 0, 0.3209, 0.5], ["S", "4i", 0.2904, 0, 0.346], ["S", "8j", 0.2309, 0.1701, 0.6627]]}}, "notes_on_the_results": {"notes": ["The crystal's relaxation began in space group C2/m with 11 atoms in the primitive cell, and didn't keep that symmetry.", "Through its 6 S, Ta shares edges with 6 V. Through its 6 S, V shares edges with 3 Ta and 3 V. That count leaves out Hg.", "The formation energy is relative to solid Hg, bcc Ta, bcc V and orthorhombic S₈.", "The magnetic order is undecided, since the lowest states are too close to rank with confidence."], "on_the_method": {"known_error": "On compounds with a large volume per atom in our tests, it missed measured formation enthalpies by 0.06 eV per atom and volumes by 1.7% on average. Its competing phases and elements may have used any of our builds. Put on one zero, their energies agreed within 0.13 meV per atom in nine of ten, but about one magnetic run in fifty ended in another state."}}, "run_times": {"relaxation_and_ground_state": ["The learned potential PET-OMat, first guess at the structure, which DFT may not use (11 atoms): 16 s on 4 vCPUs (Intel Xeon).", "r²SCAN+rVV10 single point (11 atoms, 40 k-points, spin-polarised): 24 s on 4 vCPUs (Intel Xeon).", "r²SCAN+rVV10 single point, 27 runs: from 7 s (11 atoms, 144 k-points, light settings) to 50 s (44 atoms, 40 k-points, spin-polarised, light settings) on 16 vCPUs, summing to 9.4 min.", "r²SCAN+rVV10 relaxation, 17 runs (spin-polarised): from 28 s (11 atoms, 375 k-points, 2 steps) to 13 min (44 atoms, 48 k-points, 25 steps) on 16 vCPUs (Intel Xeon), summing to 38 min.", "r²SCAN+rVV10 relaxation, unconverged (44 atoms, 100 k-points, spin-polarised, 40 steps): 17 min on 16 vCPUs (Intel Xeon).", "r²SCAN+rVV10 single point with band energies (11 atoms, 405 k-points, bands at 474 k-points, spin-polarised): 1.7 min on 16 vCPUs (Intel Xeon).", "r²SCAN+rVV10 single point with density of states (11 atoms, 75 k-points, 600-point k-mesh for the density of states, spin-polarised): 21 s on 16 vCPUs (Intel Xeon).", "r²SCAN+rVV10+SOC single point with density of states (11 atoms, 75 k-points, 600-point k-mesh for the density of states): 2.1 min on 16 vCPUs (Intel Xeon).", "Together these used 18 vCPU-hours."]}}